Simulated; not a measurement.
{"formula": "EuRu4Sb12", "space_group": "Im-3", "property": "a calculation that gave no result", "of": "relaxed structure and ground state", "method": {"name": "rVV10", "program": "VASP 6.6.1", "in_general": "The crystal is relaxed with density functional theory in VASP, a plane-wave PAW code, using rVV10, a nonlocal van der Waals functional, with spin. DFT starts from a learned potential's guess (PET-MAD or PET-OMat) where that lies near the starting structure, and from the starting structure too where the guess goes far. A few collinear magnetic orders are tried wherever a moment survives, and the relaxation keeps the starting symmetry unless such an order lowers it. All this is at 0 K, for perfectly ordered crystals, without zero-point energy, spin–orbit coupling or a Hubbard U. VASP gives the energies, forces and stresses, and our own optimiser moves the atoms and the cell, with the stress corrected for the finite cutoff."}, "notes": ["Its times may leave out other runs that it had begun."], "structure": {"relaxed_in": null, "starting_structure": "a calculated one from the Materials Project", "before_relaxation": {"space_group": "Im-3", "cell": {"a": 9.341}, "sites": [["Eu", "2a", 0, 0, 0], ["Ru", "8c", 0.25, 0.25, 0.25], ["Sb", "24g", 0, 0.1584, 0.3419]]}}, "notes_on_the_results": {"notes": ["The electrons did not reach self-consistency."]}, "run_times": {"this_calculation": ["VASP, rVV10 single point, 7 runs (spin-polarised): from 3.1 min (17 atoms, 3×3×3 k-mesh, light settings) to 76 min (34 atoms, 54 k-points) on 32 vCPUs, summing to 3.4 h.", "The learned potential PET-OMat, finite-difference Hessian to precondition DFT's relaxation (17 atoms): 10 s on 4 vCPUs (AMD EPYC).", "VASP, rVV10 relaxation (17 atoms, 4×4×4 k-mesh, spin-polarised, 3 steps): 11 min on 32 vCPUs (AMD EPYC).", "VASP, rVV10 single point with band energies, with its SCF unconverged, 2 runs (17 atoms, 108 k-points, spin-polarised): 31 to 61 min each on 32 vCPUs (Intel Xeon).", "VASP, check of an input that wasn't run, unfinished: 1 s on 32 vCPUs (Intel Xeon).", "Together these used 164 vCPU-hours."]}}